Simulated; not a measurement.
{"formula": "La2MgAu4Ga3", "space_group": "P-4m2", "property": "Bader charges", "method": {"name": "r²SCAN, with Bader's analysis of the density", "program": "our DFT code", "known_error": "In our tests on over 100 crystals, our DFT code's and VASP's mean charges of an element differed by 0.01 e in the median, and by about 0.3 e at most, in perchlorates, where our DFT code's match a calculation with all the electrons."}, "notes": ["Sites are numbered by element in the order of the structure's list, and are given only where an element's atoms differ by 0.05 e or more.", "A Bader charge is not an oxidation state: in a salt it's usually smaller, and in an alloy it also counts how the atoms share the space.", "Our own script averages the atoms' charges, and gives any maximum of the density on a bond between two like atoms of a non-metal or metalloid to those atoms.", "Electrons between the atoms, as in an electride, count as an atom's unless the density has a maximum there.", "The values leave out spin–orbit coupling."], "values": {"mean_charges_e": {"La": 1.63, "Mg": 1.52, "Au": -1.37, "Ga": 0.22}, "charges_of_unlike_sites_e": {"Au1": -0.94, "Au2": -0.94, "Au3": -1.79, "Ga1": 0.09, "Ga2": 0.29}, "mean_basin_volumes_Å3": {"La": 22.9, "Mg": 6.5, "Au": 27.8, "Ga": 16.5}}, "structure": {"cell": {"a": 4.474, "c": 10.645}, "sites": [["La", "2g", 0, 0.5, 0.2593], ["Mg", "1a", 0, 0, 0], ["Au", "1c", 0.5, 0.5, 0.5], ["Au", "1d", 0, 0, 0.5], ["Au", "2g", 0, 0.5, 0.8653], ["Ga", "1b", 0.5, 0.5, 0], ["Ga", "2g", 0, 0.5, 0.6289]], "relaxed_in": "r²SCAN", "starting_structure": "a calculated one from the Alexandria database"}, "ground_state": {"method": "r²SCAN", "program": "our DFT code", "energy_above_hull_meV_per_atom": 35, "magnetic_order": "none"}, "run_times": {"this_property": ["Our DFT code, r²SCAN single point with Bader charges (10 atoms, 432 k-points): 42 s on 4 vCPUs (AMD EPYC)."]}}